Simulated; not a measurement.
{"formula": "V3Ga", "space_group": "Pm-3n", "property": "relaxed structure and ground state", "method": {"name": "PBE0", "program": "dft", "in_general": "The crystal is relaxed with density functional theory in a plane-wave PAW code, using PBE0, a hybrid functional with a quarter of exact exchange, with spin. DFT starts from a learned potential's guess (PET-MAD or PET-OMat) where that lies near the starting structure, and from the starting structure too where the guess goes far. A few collinear magnetic orders are tried wherever a moment survives, and the relaxation keeps the starting symmetry unless such an order lowers it. All this is at 0 K, for perfectly ordered crystals, without zero-point energy, spin–orbit coupling, a Hubbard U or long-range dispersion forces. Here r²SCAN relaxes each crystal first and searches its magnetic orders. PBE0 then relaxes it again on a coarser k-mesh, and its energy is corrected to the usual mesh by the change that r²SCAN shows between the two. In HSE06, where we tested it, that leaves an error of about 2 meV per atom in an insulator, and up to 20 in a metal. Where both functionals give a crystal no moments and a gap of over 0.15 eV, and r²SCAN shows that the coarser mesh displaces its structure, that is corrected in the same way.", "caveats": ["In a magnetic alloy or element, PBE0 has several states of the d orbitals, and one of lower symmetry may lie below this one. In our tests in HSE06 one did in four of eight such metals, by 0.04 to 0.21 eV per atom. Opposed spins can themselves lower the symmetry and reach such a state, so the difference between the two orders may be off by as much."]}, "notes": ["In a magnetic alloy or element, PBE0 has several states of the d orbitals, and one of lower symmetry may lie below this one. In our tests in HSE06 one did in four of eight such metals, by 0.04 to 0.21 eV per atom. Opposed spins can themselves lower the symmetry and reach such a state, so the difference between the two orders may be off by as much.", "PBE0 began from r²SCAN's result, and ran on a coarser k-mesh. Its energy is corrected to the usual mesh by the change that r²SCAN shows between the two, which in a metal leaves it uncertain by 5 to 20 meV per atom."], "caution": "Some of these results are doubtful; see the notes after them.", "structure": {"cell": {"a": 4.896}, "sites": [["V", "6c", 0.25, 0, 0.5], ["Ga", "2a", 0, 0, 0]], "relaxed_in": "PBE0", "starting_structure": "a calculated one from the Materials Project", "before_relaxation": {"space_group": "Pm-3n", "cell": {"a": 4.764}, "sites": [["V", "6c", 0.25, 0, 0.5], ["Ga", "2a", 0, 0, 0]]}}, "values": {"volume_Å3_per_atom": 14.67, "density_g_per_cm3": 6.3, "formation_energy_eV_per_atom": -0.493, "band_gap_eV": 0.0, "magnetic_order": "antiferromagnetic", "net_spin_moment_μB_per_formula_unit": 0.0, "largest_atomic_spin_moment_μB": 1.79}, "notes_on_the_results": {"notes": ["Relaxed V₃Ga: space group Pm-3n, 8 atoms in the primitive cell, 14.67 Å³ per atom, 6.30 g/cm³", "Neighbours: V has 10 V (2 at 2.45 and 8 at 3.00 Å) and 4 Ga at 2.74 Å. Ga has 12 V at 2.74 Å [icosahedron].", "Formation energy: −0.493 eV per atom, from bcc V (space group Im-3m, ferromagnetic in the lowest state that our search found in PBE0, unlike the real metal) and α-Ga (space group Cmce).", "Magnetism: antiferromagnetic, with no net moment. Spins are opposed in all of the V–V pairs at 2.45 Å and in half at 3.00 Å. The spins form alternating (111) layers, 1.4 Å apart. The moments within atomic spheres, whose radii are about 0.4 of each atom's shortest bond and so grow with it, are V ±1.79 μB. r²SCAN searched the magnetic orders from 12 collinear starts, and its best with opposed spins was then relaxed in PBE0, as were parallel spins. In PBE0 it lies 344 meV per V below them, give or take 27 on these k-meshes. In r²SCAN itself, the best order with opposed spins lies 24 meV per V below parallel spins.", "This order shifts atoms by up to 0.03 Å, which is averaged out in the structure above.", "r²SCAN had relaxed the crystal to 13.95 Å³ per atom.", "Band gap (PBE0): none, so it is a metal."]}, "run_times": {"this_calculation": ["r²SCAN single point, 13 runs (8 atoms): from 5 s (108 k-points, spin-polarised) to 25 s (686 k-points, spin-polarised) on 4 vCPUs (AMD EPYC), summing to 2.2 min.", "r²SCAN single point, 6 runs (spin-polarised): from 7 s (16 atoms, 6×6×6 k-mesh, light settings) to 14 s (16 atoms, 250 k-points, light settings) on 16 vCPUs (AMD EPYC), summing to 65 s.", "r²SCAN relaxation, 3 runs (8 atoms, 500 k-points, spin-polarised): from 7 s (4 steps) to 21 s (8 steps) on 16 vCPUs (AMD EPYC), summing to 35 s.", "r²SCAN single point, 3 runs (8 atoms, 500 k-points, spin-polarised, light settings): 38 s to 2.0 min each on 4 vCPUs (AMD EPYC), summing to 3.7 min.", "r²SCAN single point, 2 runs (spin-polarised): 78 s (8 atoms, 500 k-points, light settings) and 1.8 min (16 atoms, 432 k-points) on 16 vCPUs (AMD EPYC).", "r²SCAN relaxation (16 atoms, 180 k-points, spin-polarised, 6 steps): 3.6 min on 16 vCPUs (AMD EPYC).", "PBE0 single point, 4 runs (8 atoms, 108 k-points, spin-polarised): 92 s to 5.6 min each on 16 vCPUs (AMD EPYC), summing to 13 min.", "PBE0 relaxation, 2 runs (8 atoms, 108 k-points, spin-polarised): 3.0 min (4 steps) and 8.2 min (5 steps) on 16 vCPUs.", "Together these used 9.2 vCPU-hours."]}}